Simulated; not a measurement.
{"formula": "CaMo5O8", "space_group": "P2_1/c", "property": "relaxed structure and formation energy", "method": {"name": "r²SCAN+U (U = 2.7 eV on Mo)", "program": "our DFT code", "known_error": "On oxides and halides with a U in our tests, it missed measured formation enthalpies by 0.03 eV per atom and volumes by 1% on average. Its competing phases and elements may have used any of our builds. Put on one zero, their energies agreed within 0.13 meV per atom in nine of ten, but about one magnetic run in fifty ended in another state."}, "notes": ["A learned potential took the relaxation's first steps, and DFT finished it. No distortion of lower symmetry was looked for, except any that an order of spins or orbitals brings, so the crystal may be unstable against one.", "The hull is built from a list of measured and predicted phases of these elements, in the same method. Most of those were relaxed by a learned potential and then loosely by DFT, which in a few left the potential's cell as it was.", "The energies of the metals with a U, and of O₂, F₂ and Cl₂, each have a shift that is fitted to measured formation enthalpies.", "A label such as Mo1 counts that element's sites, in the structure's order.", "The formation energy is relative to fcc Ca, Mo's fitted energy and O₂'s fitted energy.", "In r²SCAN+U, our DFT code puts Mo₂O₃, of which our lists have no measured sample, 0.2 eV per Mo below a mixture of Mo and MoO₂, with the metal at its fitted energy. VASP, whose U acts on other orbitals, puts it 0.1 eV above. So the energy of a reaction in which trivalent Mo changes its valence is unsure by a few tenths of an eV per Mo, which can bear on the energy above the hull.", "The gap in r²SCAN+U may be too narrow, but a U on Mo or W can also open a gap in a crystal that is really a metal.", "r²SCAN+U can choose the wrong magnetic order, or give one to a crystal that really has none."], "caution": "Some of these results are doubtful; see the notes after them.", "values": {"formation_energy_eV_per_atom": -1.883, "energy_above_hull_meV_per_atom": 228, "band_gap_eV": 1.47, "gap_is_direct": false, "least_direct_gap_eV": 1.5, "density_g_per_cm3": 6.08, "volume_Å3_per_atom": 12.65, "magnetic_order": "antiferromagnetic", "kind_of_order_is_decided_in_this_method": true, "net_moment_μB_per_formula_unit": 0.0, "dimensions_of_bonding": 3, "is_polar": false, "nearest_neighbours_Å": {"Mo–O": 1.93, "Ca–O": 2.33}, "neighbours": {"Ca": "8 O at 2.33 to 3.00 Å [1 more O at 3.36 Å]", "Mo1": "5 O at 2.03 to 2.15 Å and 4 Mo at 2.83 to 2.97 Å [MoO₅ square pyramid]", "Mo2": "5 O at 1.93 to 2.12 Å and 5 Mo at 2.91 to 3.19 Å [MoO₅ square pyramid]", "Mo3": "5 O at 2.07 to 2.14 Å and 5 Mo at 2.83 to 2.96 Å [MoO₅ square pyramid]", "Mo4": "5 O at 2.05 to 2.16 Å and 6 Mo at 2.89 to 3.20 Å [MoO₅ square pyramid]", "Mo5": "4 O at 2.04 to 2.11 Å and 7 Mo at 2.92 to 3.00 Å", "O1": "2 Mo at 1.93 and 2.13 Å and 2 Ca at 2.33 and 2.49 Å", "O2": "3 Mo (1 at 2.08 and 2 at 2.12 Å) and 1 Ca at 2.41 Å", "O3, O7 and O8": "3 Mo at 2.05 to 2.14 Å and 1 Ca at 2.64 to 2.72 Å", "O4": "4 Mo at 2.04 to 2.16 Å", "O5 and O6": "3 Mo at 1.97 to 2.11 Å and 1 Ca at 2.72 to 3.00 Å"}, "shortest_distances_of_other_pairs_Å": {"Ca–Mo": 3.34, "Ca–Ca": 3.71}, "lowest_mixture_of_other_formulas": [{"formula": "CaMo2O4", "space_group": "Pnma", "share_of_atoms": 0.5, "formation_energy_eV_per_atom": -2.387, "structure_is_from": "the Materials Project"}, {"formula": "Mo2O3", "space_group": "R-3c", "share_of_atoms": 0.476, "formation_energy_eV_per_atom": -1.926, "structure_is_by_analogy": true}, {"formula": "Mo", "share_of_atoms": 0.024}], "energy_above_that_mixture_meV_per_atom": 228}, "structure": {"cell": {"a": 7.969, "b": 9.184, "c": 10.298, "beta": 110.03}, "sites": [["Ca", "4e", 0.2265, 0.0234, 0.4899], ["Mo", "4e", 0.1206, 0.6372, 0.4868], ["Mo", "4e", 0.0974, 0.119, 0.8049], ["Mo", "4e", 0.3021, 0.6409, 0.294], ["Mo", "4e", 0.3059, 0.1223, 0.1207], ["Mo", "4e", 0.5113, 0.6321, 0.5881], ["O", "4e", 0.0946, 0.5114, 0.157], ["O", "4e", 0.0925, 0.2598, 0.4788], ["O", "4e", 0.1221, 0.7133, 0.8374], ["O", "4e", 0.0852, 0.0019, 0.1433], ["O", "4e", 0.2745, 0.2398, 0.2867], ["O", "4e", 0.3182, 0.7391, 0.1166], ["O", "4e", 0.4764, -0.0005, 0.7465], ["O", "4e", 0.4765, 0.2363, 0.5743]], "relaxed_in": "r²SCAN+U (U = 2.7 eV on Mo)", "before_relaxation": {"source": "a calculated one from the Open Quantum Materials Database", "space_group": "P2_1/c", "cell": {"a": 7.56, "b": 9.091, "c": 10.002, "beta": 110.21}, "sites": [["Ca", "4e", 0.2336, 0.0027, 0.4772], ["Mo", "4e", 0.1092, 0.6149, 0.4844], ["Mo", "4e", 0.1166, 0.1149, 0.8191], ["Mo", "4e", 0.3108, 0.634, 0.301], ["Mo", "4e", 0.3245, 0.1279, 0.1134], ["Mo", "4e", 0.4996, 0.6227, 0.5868], ["O", "4e", 0.0988, 0.5086, 0.1561], ["O", "4e", 0.1005, 0.2494, 0.4792], ["O", "4e", 0.1073, 0.7334, 0.8322], ["O", "4e", 0.1196, 0.0017, 0.1708], ["O", "4e", 0.2941, 0.2481, 0.2811], ["O", "4e", 0.2996, 0.7453, 0.1175], ["O", "4e", 0.4843, 0.0008, 0.7341], ["O", "4e", 0.493, 0.2193, 0.5619]]}}, "notes_on_the_results": {"notes": ["Through its 8 O, Ca shares a face with 1 Mo, edges with 1 Ca and 5 Mo, and corners with 9 Mo. Through its 4 to 5 O, each Mo shares a face with 0 to 1 Ca, edges with 0 to 2 Ca and 0 to 3 Mo, and corners with 1 to 3 Ca and 6 to 8 Mo (Mo–O–Mo 84 to 171°).", "Another structure of this formula, one from the Materials Project in space group P2_1/c too but with its atoms arranged differently, lies 5 meV per atom below the crystal. That structure has a formation energy of −1.888 eV per atom and 13.3 Å³ per atom, and is listed with 56 atoms in its primitive cell. On its own mesh of k-points, that structure's gap is 1.6 eV in r²SCAN+U (a full calculation may find another magnetic order, and a gap that differs by about 1 eV).", "The relaxed crystal is itself among the listed phases.", "The lowest calculated mixture of competing phases rests on the fitted energy of Mo, with which that metal's compounds are usually off by 0.1 eV for each of its atoms, and seldom by over 0.3. Alloys and other metal-rich compounds of Mo are left out in r²SCAN+U, and one of them might lower the mixture.", "Occupations of the d shells' natural orbitals, out of 1 for each spin, with U = 2.7 eV on Mo: Mo1, majority 0.97, 0.91, 0.81, 0.38, 0.31 and minority 0.34, 0.29, 0.25, 0.15, 0.13; Mo2, majority 0.94, 0.90, 0.42, 0.37, 0.29 and minority 0.38, 0.34, 0.24, 0.22, 0.19; Mo3, majority 0.95, 0.88, 0.83, 0.42, 0.32 and minority 0.33, 0.28, 0.18, 0.16, 0.14; Mo4, majority 0.97, 0.92, 0.85, 0.40, 0.31 and minority 0.31, 0.27, 0.17, 0.15, 0.14. Other sites are left out.", "The electrons with a U may settle in several states, and this is the lowest that a search found in this cell.", "The band gap is indirect, from a point near k = (0.26, 0.45, 0.22) to a point near k = (0.19, 0.48, −0.44). At their nearest, the two edges' k-points lie 0.20 Å⁻¹ apart. The least direct gap lies at a point near k = (0.21, 0.5, −0.57). Here k is in the reciprocal axes of the conventional cell.", "A U works against bonds between atoms of Mo or W, and favours moments in their place. In our tests the U stretched the Mo–Mo pairs of four halides 0.6 to 0.7 Å beyond their measured lengths, which r²SCAN alone missed by 0.2 to 0.3. It stretched two other crystals' by 0.2, and left several as they were. In this crystal, atoms of Mo or W have moments, and their polyhedra share edges or faces. Not all such neighbours really bond. But if these do, their moments, their couplings and the gap may be false, and a form with shorter bonds may be more stable. An oxide may also seem much more stable than it is: of 36 with such moments, the U lowered the energy above the hull in 28, and by over 100 meV per atom in 11."]}, "run_times": {"relaxation_and_ground_state": ["The learned potential PET-MAD, first guess at the structure, which DFT may not use (56 atoms): 17 s on 4 vCPUs (AMD EPYC).", "Our DFT code, r²SCAN+U single point, 2 runs (56 atoms, spin-polarised): 12 min (16 k-points) and 21 min (20 k-points) on 4 vCPUs (Intel Xeon).", "Our DFT code, r²SCAN+U single point, 4 runs (56 atoms, spin-polarised): from 2.1 min (16 k-points) to 18 min (24 k-points, light settings) on 16 vCPUs (AMD EPYC), summing to 33 min.", "Our DFT code, r²SCAN+U single point (56 atoms, 24 k-points, spin-polarised, light settings): 8.9 min on 32 vCPUs (Intel Xeon).", "Our DFT code, r²SCAN+U single point, 3 runs (56 atoms, spin-polarised): from 12 s (16 k-points) to 17 s (24 k-points, light settings) on one H100 GPU, summing to 42 s.", "Our DFT code, r²SCAN+U relaxation (56 atoms, 30 k-points, 9 steps): 6.7 min on 4 vCPUs (Intel Xeon Platinum 8259CL).", "Our DFT code, r²SCAN+U relaxation, 4 runs (spin-polarised): from 10 s (112 atoms, 12 k-points, 10 steps) to 25 s (56 atoms, 24 k-points, 19 steps) on one H100 GPU, summing to 64 s.", "Our DFT code, r²SCAN+U relaxation, 3 runs (56 atoms, spin-polarised): from 79 s (24 k-points, 12 steps) to 3.3 min (30 k-points, 10 steps) on 16 vCPUs, summing to 7.0 min.", "Our DFT code, r²SCAN+U single point, 29 runs: from 40 s (56 atoms, 24 k-points, light settings) to 30 min (56 atoms, 64 k-points, spin-polarised) on 4 vCPUs, summing to 2.3 h.", "Our DFT code, r²SCAN+U single point, 9 runs (56 atoms): from 35 s (24 k-points, spin-polarised, light settings) to 1.7 min (60 k-points, spin-polarised) on 16 vCPUs, summing to 9.2 min.", "Our DFT code, r²SCAN+U single point, 7 runs (spin-polarised): from 4 s (56 atoms, 16 k-points) to 8 s (112 atoms, 36 k-points) on one H100 GPU, summing to 37 s.", "Our DFT code, r²SCAN+U search for the lowest filling of the orbitals, 2 runs (56 atoms, spin-polarised, light settings): 35 s (4 k-points) and 2.0 min (6 k-points) on one H100 GPU.", "Our DFT code, r²SCAN+U search for the lowest filling of the orbitals, 3 runs (56 atoms, 4 k-points, spin-polarised, light settings): 72 s to 10 min each on 16 vCPUs (AMD EPYC), summing to 16 min.", "Our DFT code, r²SCAN+U single point with band energies, 2 runs (56 atoms, 60 k-points, spin-polarised): 3.1 min (bands at 30 k-points) and 5.2 min (bands at 64 k-points) on 16 vCPUs.", "Our DFT code, r²SCAN+U single point with band energies (56 atoms, 60 k-points, bands at 55 k-points, spin-polarised): 10 s on one H100 GPU.", "Together these used 36 vCPU-hours and 5.1 min of an H100."]}}